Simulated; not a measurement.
{"formula": "Zr2TiNi2Pd2As4", "space_group": "Pm", "property": "band gap", "method": {"name": "HSE06, without phonons or spin–orbit coupling", "program": "dft", "known_error": "In our tests HSE06 closed several narrow gaps, of up to 0.3 eV, and an optical one of 0.75 eV. A zero can also be false where the real crystal has a lower symmetry."}, "values": {"band_gap_eV": 0.0}, "structure": {"cell": {"a": 6.587, "b": 3.814, "c": 7.325, "beta": 90.66}, "sites": [["Zr", "1a", 0, 0, 0], ["Zr", "1a", 0.4922, 0, 0.8594], ["Ti", "1b", 0.5562, 0.5, 0.4765], ["Ni", "1a", 0.4088, 0, 0.2288], ["Ni", "1b", 0.6492, 0.5, 0.1174], ["Pd", "1a", 0.8868, 0, 0.6038], ["Pd", "1b", 0.1837, 0.5, 0.7308], ["As", "1a", 0.2864, 0, 0.5251], ["As", "1a", 0.7695, 0, 0.287], ["As", "1b", 0.2823, 0.5, 0.08], ["As", "1b", 0.7766, 0.5, 0.8048]], "relaxed_in": "r²SCAN", "starting_structure": "a calculated one from the Open Quantum Materials Database"}, "ground_state": {"method": "r²SCAN", "program": "dft", "energy_above_hull_meV_per_atom": 31, "band_gap_eV": 0.0, "magnetic_order": "none"}, "notes_on_the_results": {"notes": ["The valence and conduction bands overlap, by at least 0.48 eV."]}, "run_times": {"this_property": ["HSE06 single point with band energies (11 atoms, 105 k-points, bands at 14 k-points): 97 s on 16 vCPUs (Intel Xeon)."]}}